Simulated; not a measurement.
{"formula": "Cs2RbTl3I6", "space_group": "C2/m", "property": "relaxed structure and formation energy", "method": {"name": "r²SCAN+rVV10", "program": "our DFT code"}, "notes": ["A learned potential took the relaxation's first steps, and DFT finished it. No distortion of lower symmetry was looked for, except any that an order of spins or orbitals brings, so the crystal may be unstable against one.", "The values with spin–orbit coupling rest on a further run, with no atom moved. All the others leave it out. In our tests on six compounds, our DFT code and VASP differed by 0.01 eV per atom on average in the coupling's effect on the formation energy.", "The hull is built from a list of measured and predicted phases of these elements, in the same method. Most of those were relaxed by a learned potential and then loosely by DFT, which in a few left the potential's cell as it was.", "Without spin–orbit coupling, which lowers free atoms of Tl, Pb, Bi and Po, the cohesive energy is too high.", "A label such as Tl1 counts that element's sites, in the structure's order.", "The formation energy is relative to bcc Cs, bcc Rb, hcp Tl and solid I₂.", "Our list of phases has no other structure of this formula, so none was compared.", "Without spin–orbit coupling, the gap in r²SCAN+rVV10 of a halide of Tl or Pb is typically about 10% too narrow.", "With spin–orbit coupling a gap in r²SCAN+rVV10 is usually too narrow, so it needn't be nearer the real one than the gap without."], "values": {"formation_energy_eV_per_atom": -1.211, "energy_above_hull_meV_per_atom": 37, "cohesive_energy_eV_per_atom": 2.72, "band_gap_eV": 3.36, "gap_is_direct": false, "least_direct_gap_eV": 3.42, "density_g_per_cm3": 5.01, "volume_Å3_per_atom": 47.69, "magnetic_order": "none", "formation_energy_with_spin_orbit_eV_per_atom": -1.161, "band_gap_with_spin_orbit_eV": 3.01, "least_direct_gap_with_spin_orbit_eV": 3.03, "dimensions_of_bonding": 3, "is_polar": false, "nearest_neighbours_Å": {"Tl–I": 3.49, "Rb–I": 3.65, "Cs–I": 3.76}, "neighbours": {"Cs": "6 I (2 at 3.76, 3 at 3.77 and 1 at 3.78 Å) [CsI₆ octahedron, angles 85 to 94°]", "Rb": "6 I (2 at 3.65 and 4 at 3.69 Å) [RbI₆ octahedron, angles 85 to 95°]", "Tl1": "6 I (2 at 3.49 and 4 at 3.58 Å) [TlI₆ octahedron, angles 86 to 94°]", "Tl2": "6 I (3 at 3.49, 2 at 3.51 and 1 at 3.59 Å) [TlI₆ octahedron, angles 86 to 95°]", "I1": "3 Tl (1 at 3.49 and 2 at 3.51 Å) and 3 Cs (2 at 3.77 and 1 at 3.78 Å)", "I2": "3 Tl (2 at 3.49 and 1 at 3.59 Å), 1 Rb at 3.65 Å and 2 Cs at 3.76 Å", "I3": "3 Tl (1 at 3.49 and 2 at 3.58 Å), 2 Rb at 3.69 Å and 1 Cs at 3.77 Å"}, "lowest_mixture_of_other_formulas": [{"formula": "TlI", "space_group": "Cmcm", "share_of_atoms": 0.5, "formation_energy_eV_per_atom": -0.724, "structure_is_from": "the Materials Project"}, {"formula": "CsI", "space_group": "Pm-3m", "share_of_atoms": 0.333, "formation_energy_eV_per_atom": -1.802, "structure_is_from": "the Materials Project"}, {"formula": "RbI", "space_group": "Fm-3m", "share_of_atoms": 0.167, "formation_energy_eV_per_atom": -1.71, "structure_is_from": "the Materials Project"}], "energy_above_that_mixture_meV_per_atom": 37}, "structure": {"cell": {"a": 22.367, "b": 5.109, "c": 10.299, "beta": 103.47}, "sites": [["Cs", "4i", 0.3341, 0, 0.6694], ["Rb", "2a", 0, 0, 0], ["Tl", "2c", 0, 0, 0.5], ["Tl", "4i", 0.3322, 0, 0.1664], ["I", "4i", 0.1605, 0, 0.5965], ["I", "4i", 0.1675, 0, 0.0636], ["I", "4i", 0.4927, 0, 0.2538]], "relaxed_in": "r²SCAN+rVV10", "before_relaxation": {"source": "a calculated one from the Alexandria database", "space_group": "C2/m", "cell": {"a": 22.841, "b": 5.244, "c": 10.482, "beta": 103.14}, "sites": [["Cs", "4i", 0.3343, 0, 0.669], ["Rb", "2a", 0, 0, 0], ["Tl", "2c", 0, 0, 0.5], ["Tl", "4i", 0.3339, 0, 0.1664], ["I", "4i", 0.1611, 0, 0.597], ["I", "4i", 0.168, 0, 0.0648], ["I", "4i", 0.4931, 0, 0.2531]]}}, "notes_on_the_results": {"notes": ["Through its 6 I, each Tl shares edges with 6 Tl. That count leaves out Cs and Rb.", "No moments survive from a start with parallel spins.", "The band gap is indirect, from a point near k = (0, 0.5, 0.5) to the zone-boundary point k = (1, 0, −0.5). The least direct gap lies at the zone-boundary point k = (1, 0, −0.5). Here k is in the reciprocal axes of the conventional cell."], "on_the_method": {"known_error": "On compounds with a large volume per atom in our tests, it missed measured formation enthalpies by 0.06 eV per atom and volumes by 1.7% on average. Its competing phases and elements may have used any of our builds. Put on one zero, their energies agreed within 0.13 meV per atom in nine of ten, but about one magnetic run in fifty ended in another state."}}, "run_times": {"relaxation_and_ground_state": ["The learned potential PET-MAD, first guess at the structure, which DFT may not use (12 atoms): 10 s on 4 vCPUs (AMD EPYC).", "Our DFT code, r²SCAN+rVV10 single point (12 atoms, 25 k-points, spin-polarised): 10 s on 16 vCPUs (Intel Xeon).", "Our DFT code, r²SCAN+rVV10 single point (12 atoms, 15 k-points): 5 s on 4 vCPUs (AMD EPYC).", "Our DFT code, r²SCAN+rVV10 relaxation, 2 runs (12 atoms): 7 s (80 k-points, 2 steps) and 11 s (25 k-points, 7 steps) on 16 vCPUs.", "Our DFT code, r²SCAN+rVV10 single point with band energies, 3 runs (12 atoms, 25 k-points): from 15 s (bands at 30 k-points) to 24 s (bands at 48 k-points) on 16 vCPUs (Intel Xeon), summing to 62 s.", "Our DFT code, r²SCAN+rVV10+SOC single point with band energies, 2 runs (12 atoms, 15 k-points): 22 s (bands at 12 k-points) and 38 s (with a search for the band edges over many further k-points) on 16 vCPUs (Intel Xeon).", "Together these used 41 vCPU-minutes."]}}